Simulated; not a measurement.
{"formula": "Ca6ThTe8", "space_group": "Fm-3m", "property": "Bader charges", "method": {"name": "r²SCAN+rVV10, with Bader's analysis of the density", "program": "our DFT code", "known_error": "In our tests on over 100 crystals, our DFT code's and VASP's mean charges of an element differed by 0.01 e in the median, and by about 0.3 e at most, in perchlorates, where our DFT code's match a calculation with all the electrons."}, "notes": ["Sites are numbered by element in the order of the structure's list, and are given only where an element's atoms differ by 0.05 e or more.", "A Bader charge is not an oxidation state: in a salt it's usually smaller, and in an alloy it also counts how the atoms share the space.", "Our own script averages the atoms' charges, and gives any maximum of the density on a bond between two like atoms of a non-metal or metalloid to those atoms.", "The values leave out spin–orbit coupling.", "The remaining notes are on the crystal's structure and ground state.", "The gap in r²SCAN+rVV10 is typically 20 to 30% too narrow, by our tests.", "With spin–orbit coupling a gap in r²SCAN+rVV10 is usually too narrow, so it needn't be nearer the real one than the gap without."], "values": {"mean_charges_e": {"Ca": 1.48, "Th": 2.07, "Te": -1.37}, "charges_of_unlike_sites_e": {"Te1": -1.48, "Te2": -1.33}, "mean_basin_volumes_Å3": {"Ca": 14.8, "Th": 23.7, "Te": 49.6}}, "structure": {"cell": {"a": 12.689}, "sites": [["Ca", "24d", 0, 0.25, 0.25], ["Th", "4a", 0, 0, 0], ["Te", "8c", 0.25, 0.25, 0.25], ["Te", "24e", 0.2481, 0, 0]], "relaxed_in": "r²SCAN+rVV10", "starting_structure": "a calculated one from the Alexandria database"}, "ground_state": {"method": "r²SCAN+rVV10", "program": "our DFT code", "energy_above_hull_meV_per_atom": 21, "magnetic_order": "none"}, "run_times": {"this_property": ["Our DFT code, r²SCAN+rVV10 single point with Bader charges (15 atoms, 5×5×5 k-mesh): 48 s on 4 vCPUs (Intel Xeon)."]}}